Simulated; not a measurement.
{"formula": "Ca4MgZnIn2", "space_group": "R-3m", "property": "optical response and colour of a metal", "method": {"name": "r²SCAN", "program": "dft", "known_error": "In our tests on 21 metals, its reflectance near 633 nm missed the measured one by 4 percentage points in the median, but by 19 to 28 in copper, TiN and AuAl₂, and in an earlier test by 38 in VN."}, "notes": ["The spectrum is that of independent particles, without local fields or spin–orbit coupling. The free electrons' damping isn't calculated, but taken as 0.1 eV. The transitions between bands are smeared by 0.1 eV, and their lifetimes, which would smooth peaks and dips, are left out.", "A reflectance is a flat surface's at normal incidence, and the colour is that of its mirror reflection in daylight. They and ε are means over polarisations. The film is free-standing and has that mean ε, and the sunlight is AM1.5G. The sphere is far smaller than the wavelength, and a value for a range is a mean over photon energy. The dip is the lowest clear local minimum from 390 to 750 nm, and its place is only rough.", "The lowest plasmon is taken as the first energy at which ε₁ rises through zero with an ε₂ under 2, or under 5 if that zero is sharp. The strongest peak of energy loss can lie far higher. Over 8 eV ε₁ often grazes zero, so the plasmon can be many eV wide, and another zero could have counted. Its energy hasn't been tested against measurement."], "structure": {"cell": {"a": 5.394, "c": 26.389}, "sites": [["Ca", "6c", 0, 0, 0.1295], ["Ca", "6c", 0, 0, 0.3804], ["Mg", "3a", 0, 0, 0], ["Zn", "3b", 0, 0, 0.5], ["In", "6c", 0, 0, 0.2552]], "relaxed_in": "r²SCAN", "starting_structure": "a calculated one from the Alexandria database"}, "values": {"unscreened_plasma_energy_of_free_electrons_eV": 4.11, "polarisation_of_plasmon_and_onset": "none, as they are those of the mean ε", "lowest_plasmon_eV": 10.41, "interband_onset_eV": null, "reflectance_percent": {"450 nm": 60, "550 nm": 59, "633 nm": 49, "650 nm": 50}, "permittivity_at_633_nm": {"ε1": -0.33, "ε2": 15}, "dip_in_reflectance": {"wavelength_nm": 630, "reflectance_percent": 49}, "interband_ε2": {"0.5 eV": 98, "0.75 eV": 45, "1 eV": 18, "1.25 eV": 11, "1.5 eV": 12, "2 eV": 16, "3 eV": 6.9, "5 eV": 2.7}, "plasmonic_quality_−ε1/ε2_at_633_nm": 0.02, "colour_CIELAB": {"L*": 80, "a*": -6, "b*": -3, "C*": 7}, "sunlight_absorbed_by_an_opaque_piece_percent": 37, "daylight_through_a_10_nm_film_percent": 26, "width_of_hyperbolic_range_eV": 0.0, "absorption_of_a_small_sphere_in_water_um2_per_um3": {"400 to 700 nm": 22, "700 to 1350 nm": 8.6}, "mean_interband_ε2_from_800_to_2500_nm": 30}, "ground_state": {"method": "r²SCAN", "program": "dft", "energy_above_hull_meV_per_atom": 5, "magnetic_order": "none"}, "notes_on_the_results": {"notes": ["With the transitions between bands, the lowest plasmon lies at 10.41 eV, where the mean ε₁ rises through zero and ε₂, with the free electrons' part, is 0.33.", "Up to 8 eV, the mean ε₂ of the transitions between bands has local peaks of 18 at 2.2 eV and 3.3 at 5.6 eV. It is already over 1 at 0.3 eV, the lowest energy that is looked at, so no onset is given. A clear window, in which it stays under 1 just above the plasmon, is looked for only where the plasmon lies under 5 eV.", "At 633 nm, by axis, ε is 0.17 + 15i across c and −1.3 + 14i along c.", "The absorption of a small sphere of it in water has no strong, clear peak between 0.5 and 5 eV, but rises to 177 μm² per μm³ by 5 eV. The sphere's plasmon needs ε₁ near −3.5 and a small ε₂.", "From 1.95 eV to 2.01 eV, ε₁ is negative for one polarisation and positive for another. But to count as hyperbolic it has to be larger in size than ε₂ in both, and no such range is 0.05 eV wide. Within that stretch it comes nearest at 2.00 eV, where ε is 0.23 + 16i across c and −0.75 + 15i along c."]}, "run_times": {"this_property": ["r²SCAN single point with independent-particle optics (8 atoms, 256 k-points, 126 bands, k·p interpolation between the k-points): 64 s on 4 vCPUs (AMD EPYC)."]}}